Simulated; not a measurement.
{"formula": "GaSe", "space_group": "C2/m", "property": "point defect", "of": {"defect": "As on Se's site", "site": ["Se", "4i", 0.3438, 0, 0.3202]}, "method": {"name": "r²SCAN+rVV10 supercell at one k-point, searched from several starting structures in PBEsol, corrected for its size, and set against HSE06's band edges", "program": "VASP 6.6.1, with our DFT code for the band edges and the permittivity, and pydefect 0.10.1 for the correction", "known_error": "Twenty-four acceptors' levels were 0.26 eV from measured ones on average, and mostly too deep; formation energies were 0.5 eV off for Schottky and Frenkel pairs, nearly all in halides, and a like calculation of neutral oxygen vacancies was 0.8 eV off."}, "notes": ["Only the nearest neighbours are listed, so longer bonds may be left out.", "The remaining notes are on the crystal's structure and ground state.", "The gap in r²SCAN+rVV10 is typically 20 to 30% too narrow, by our tests."], "caution": "Some of these results are doubtful; see the notes after them.", "values": {"host_band_gap_eV": 2.15, "stable_charges": [0, -1], "transition_levels": [{"charges": "0/-1", "above_valence_band_eV": 0.24, "below_conduction_band_eV": 1.91}], "formation_energy_with_fermi_level_at_valence_band_top_eV": {"0": 1.35, "-1": 1.59}, "formation_energy_with_fermi_level_in_mid_gap_eV": 0.51, "growth_for_these_energies": {"favours_the_defect": "most", "chemical_potentials_from_elements_at_0_K_eV": {"As": -0.4, "Se": -0.83}, "in_equilibrium_with": ["solid GaAs from the Materials Project"]}, "unpaired_electrons": {"0": 1, "-1": 0}}, "structure": {"cell": {"a": 16.601, "b": 3.757, "c": 9.818, "beta": 104.74}, "sites": [["Ga", "4i", 0.0665, 0, 0.0876], ["Ga", "4i", 0.2539, 0, 0.699], ["Ga", "4i", 0.3623, 0, 0.5754], ["Se", "4i", 0.0441, 0, 0.3296], ["Se", "4i", 0.3438, 0, 0.3202], ["Se", "4i", 0.3423, 0, 0.9418]], "relaxed_in": "r²SCAN+rVV10", "starting_structure": "a calculated one from the Alexandria database"}, "ground_state": {"method": "r²SCAN+rVV10", "program": "our DFT code", "energy_above_hull_meV_per_atom": 17, "magnetic_order": "none"}, "notes_on_the_results": {"notes": ["Charges from +1 to −1 were calculated, in a supercell of 48 atoms whose images lie 10.0 Å apart. There, at one mean-value k-point, away from Γ, VASP relaxed eleven defect structures with PBEsol, and then, with r²SCAN+rVV10, the best at each charge that the defect held. A relaxation stops, often at its first step in the second functional, once it is predicted to gain under 4 meV more in the first or 8 meV in the second, and that gain is counted. One that runs out of steps may have up to 50 meV left. The size correction (after Kumagai and Oba) uses a static permittivity of 6.2 to 11.2 by axis. Of three sites it is on the one that is lowest at a charge of −1, by 0.13 and 0.13 eV in PBEsol. Its other charges were started only there, and on another site its levels may differ.", "Aligned by the mean electrostatic potential, HSE06's valence-band top lies 0.21 eV below r²SCAN+rVV10's, and its conduction-band bottom 0.27 eV above r²SCAN+rVV10's, whose gap is 1.68 eV with the supercell's settings. Unless it is said below, a deep level stays put while those edges move, so its depth changes by that edge's shift.", "At a charge of 0 the hole has a wide orbital made of the band's own states, so that hole's energy is counted from the valence-band top, and moves with it from r²SCAN to HSE06.", "At a charge of −1, it has 3 Ga at 2.42 Å, where Se had 3 Ga at 2.45 Å. At a charge of 0, with one unpaired electron and 33% of the atoms' spin on one As, it has 3 Ga at 2.41 Å, where Se had 3 Ga at 2.45 Å.", "The following capture's numbers are only for information, and aren't settled, since a carrier has a wide orbital, which so small a cell confines. At a charge of 0 the defect can capture an electron from the conduction-band bottom, which frees 1.91 eV. The atoms then move, by 3.6 amu^½ Å in mass-weighted distance, and give 0.34 eV to phonons, so the emission peaks at 1.57 eV. Of that relaxation, 0.08 eV is the correction for the cell's size, mostly for the ions' polarisation beyond it. The motion and its forces are only those within the cell. By the forces that set off that motion, the phonons' mean energy is 21 meV, and so the Huang–Rhys factor is 17. That makes the band 0.20 eV wide at half its height in the cold, and 0.32 eV at 300 K. The two states' parabolas cross 1.8 eV up, which is the classical barrier to capture without light. Any error in HSE06's gap passes into these energies.", "With the Fermi level at the valence-band top, the formation energy is 1.52 eV at a charge of +1. By these runs that charge is never stable, and in a larger cell the defect may not keep it.", "With the Fermi level less than 0.56 eV below the conduction-band bottom its energy is below zero, so it would form until it had pushed the Fermi level back.", "The remaining notes are on the crystal's structure and ground state.", "The crystal lies 17 meV per atom above another structure of this formula, a measured one (COD 2105478) in space group P-6m2."]}, "run_times": {"this_property": ["Our DFT code, r²SCAN single point, 2 runs (12 atoms): 20 s (36 k-points) and 36 s (144 k-points) on 4 vCPUs (AMD EPYC).", "Our DFT code, r²SCAN single point with band energies (12 atoms, 36 k-points, bands at 61 k-points): 8 s on 16 vCPUs (AMD EPYC).", "Our DFT code, r²SCAN single point with band energies (12 atoms, 36 k-points, bands at 5 k-points): 16 s on 4 vCPUs (AMD EPYC).", "Our DFT code, HSE06 single point with band energies (12 atoms, 36 k-points, bands at 3 k-points): 1.9 min on 16 vCPUs (Intel Xeon).", "Our DFT code, r²SCAN single point with band energies (12 atoms, 60 k-points, bands at 4 k-points): 12 s on 4 vCPUs (Intel Xeon).", "Our DFT code, r²SCAN DFPT Γ-point phonons, permittivity and Born charges with their ground state (12 atoms, 60 k-points, further k-points of its own for the field's response): 95 s on 16 vCPUs (Intel Xeon).", "pydefect, finite-size charge corrections, 12 runs: 2 s each on 4 vCPUs (Intel Xeon), summing to 24 s.", "Its runs, timed or not, include those on the perfect crystal, and any on an element, but not those behind its hull of competing phases."]}}